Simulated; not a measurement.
{"formula": "KLiBe2F6", "space_group": "C2/c", "property": "relaxed structure and formation energy", "method": {"name": "r²SCAN", "program": "dft", "known_error": "On oxides and halides in our tests, it missed measured formation enthalpies by 0.07 eV per atom and volumes by 1% on average. Its competing phases and elements may have used any of our builds. Put on one zero, their energies agreed within 0.13 meV per atom in nine of ten, but about one magnetic run in fifty ended in another state."}, "notes": ["A learned potential took the relaxation's first steps, and DFT finished it. No distortion of lower symmetry was looked for, except any that an order of spins or orbitals brings, so the crystal may be unstable against one.", "The hull is built from a list of measured and predicted phases of these elements, in the same method. Most of those were relaxed by a learned potential and then loosely by DFT, which in a few left the potential's cell as it was.", "A label such as F1 counts that element's sites, in the structure's order.", "The formation energy is relative to bcc K, bcc Li, hcp Be and F₂ molecules.", "Our list of phases has no other structure of this formula, so none was compared.", "The gap of a halide in r²SCAN is typically 25 to 35% too narrow, by our tests."], "values": {"formation_energy_eV_per_atom": -3.374, "energy_above_hull_meV_per_atom": 14, "cohesive_energy_eV_per_atom": 4.9, "band_gap_eV": 8.67, "gap_is_direct": true, "least_direct_gap_eV": 8.67, "density_g_per_cm3": 2.67, "volume_Å3_per_atom": 11.06, "magnetic_order": "none", "dimensions_of_bonding": 3, "is_polar": false, "nearest_neighbours_Å": {"Be–F": 1.51, "Li–F": 1.99, "K–F": 2.59}, "neighbours": {"K": "8 F at 2.59 to 2.70 Å [4 more F at 3.31 to 3.34 Å]", "Li": "6 F (2 at 1.99, 2 at 2.01 and 2 at 2.26 Å) [LiF₆ octahedron, uneven bonds, angles 82 to 105°]", "Be": "4 F at 1.51 to 1.63 Å [BeF₄ tetrahedron, angles 106 to 119°]", "F1": "1 Be at 1.52 Å, 2 Li at 1.99 and 2.01 Å and 1 K at 2.59 Å", "F2": "1 Be at 1.51 Å, 1 Li at 2.26 Å and 1 K at 2.62 Å", "F3": "2 Be at 1.60 and 1.63 Å (138° apart) and 2 K at 2.69 and 2.70 Å"}, "shortest_distances_of_other_pairs_Å": {"Li–Li": 3.01, "Be–Be": 3.01, "Li–Be": 3.09, "K–Li": 3.25, "K–Be": 3.28}, "lowest_mixture_of_other_formulas": [{"formula": "KLi2Be2F7", "space_group": "P2_1/c", "share_of_atoms": 0.4, "formation_energy_eV_per_atom": -3.36, "structure_is_by_analogy": true}, {"formula": "K2LiBe2F7", "space_group": "P-42_1m", "share_of_atoms": 0.4, "formation_energy_eV_per_atom": -3.358, "structure_is_by_analogy": true}, {"formula": "BeF2", "space_group": "P3_121", "share_of_atoms": 0.2, "formation_energy_eV_per_atom": -3.503, "structure_is_from": "the Materials Project"}], "energy_above_that_mixture_meV_per_atom": 14}, "structure": {"cell": {"a": 9.553, "b": 9.298, "c": 5.124, "beta": 103.49}, "sites": [["K", "4e", 0, 0.199, 0.25], ["Li", "4e", 0, 0.5852, 0.25], ["Be", "8f", 0.2192, 0.0854, 0.8041], ["F", "8f", 0.1177, 0.4319, 0.1248], ["F", "8f", 0.1556, 0.2336, 0.74], ["F", "8f", 0.1585, 0.0116, 0.0371]], "relaxed_in": "r²SCAN", "before_relaxation": {"source": "a calculated one from the Alexandria database", "space_group": "C2/c", "cell": {"a": 9.767, "b": 9.532, "c": 5.197, "beta": 103.66}, "sites": [["K", "4e", 0, 0.1977, 0.25], ["Li", "4e", 0, 0.5835, 0.25], ["Be", "8f", 0.2207, 0.0847, 0.8042], ["F", "8f", 0.1176, 0.4299, 0.1236], ["F", "8f", 0.1554, 0.229, 0.7387], ["F", "8f", 0.1619, 0.0121, 0.0386]]}}, "notes_on_the_results": {"notes": ["Through its 6 F, Li shares edges with 2 Li, and corners with 6 Be. Through its 4 F, Be shares corners with 3 Li and 2 Be (Be–F–Be 138°). That count leaves out K.", "No moments survive from a start with parallel spins.", "The band gap is direct, at Γ."]}, "run_times": {"relaxation_and_ground_state": ["The learned potential PET-MAD, first guess at the structure, which DFT may not use (20 atoms): 11 s on 4 vCPUs (AMD EPYC).", "r²SCAN single point (20 atoms, 48 k-points, spin-polarised): 25 s on 4 vCPUs (Intel Xeon).", "r²SCAN single point (20 atoms, 196 k-points): 6 s on 16 vCPUs (AMD EPYC).", "r²SCAN relaxation (20 atoms, 48 k-points, 5 steps): 7 s on 16 vCPUs (Intel Xeon).", "r²SCAN single point with band energies (20 atoms, 48 k-points, bands at 89 k-points): 11 s on 16 vCPUs (AMD EPYC).", "r²SCAN single point with band energies (20 atoms, 48 k-points, bands at 6 k-points): 18 s on 4 vCPUs (Intel Xeon).", "Together these used 10 vCPU-minutes."]}}